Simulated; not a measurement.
{"formula": "MnPtAuZn", "space_group": "P4mm", "property": "orbital make-up of the electronic states", "method": {"name": "r²SCAN, with Löwdin's projections of the states", "program": "our DFT code", "known_error": "In our tests on 61 crystals, our DFT code and VASP agreed within 0.05 eV on a centre and 1 point on a share nine times in ten, but another choice of orbitals often changes a share by 10 to 60% of itself, and typically moves a centre by 0.1 eV, or by 0.3 for an early metal's d and 0.7 for a metal's p."}, "notes": ["Our DFT code projects the states on free atoms' orbitals, made orthogonal by Löwdin's method, and our own script averages over energy, so counts and shares are approximate.", "A shell's centre is the mean energy of the middle 80% of its filled states, over all its element's atoms, and its marks are the means around their 10% and 90% points. Its count includes its share of the bonds, so a formally empty shell has one too.", "In our tests against measurement (in arXiv:1505.05245 and arXiv:2007.11150), r²SCAN put the d states of Zn and Cd 1.6 to 3.2 eV too high.", "Energies are from the Fermi level, and states are counted down to −12 eV, or −17 for Zn 3d. A shell may have gaps between its marks, so its centre is a mean and needn't be a level. Weight in a distant band can pull a mark far out, and the centre too.", "Densities of states are of both spins, and are converged to about 5%, except beside narrow peaks and in dips. Those at the Fermi level are averaged over about 0.1 eV, so beside a steep edge they take in its tail.", "These states are calculated without spin–orbit coupling, which would split Au 5d and Pt 5d.", "The remaining notes are on the crystal's structure and ground state.", "r²SCAN can give a metal moments that are too large, or that the real one lacks, and can choose the wrong order."], "caution": "Some of these results are doubtful; see the notes after them.", "values": {"filled_shells": {"Mn 3d": {"electrons_per_atom": 5.5, "centre_eV": -3.58, "lower_mark_eV": -5.6, "upper_mark_eV": -1.7}, "Pt 5d": {"electrons_per_atom": 9.2, "centre_eV": -3.85, "lower_mark_eV": -6.1, "upper_mark_eV": -1.9}, "Au 5d": {"electrons_per_atom": 9.7, "centre_eV": -5.27, "lower_mark_eV": -7.0, "upper_mark_eV": -3.4}, "Zn 3d": {"electrons_per_atom": 10.0, "centre_eV": -7.79, "lower_mark_eV": -8.2, "upper_mark_eV": -6.6}}, "states_at_the_fermi_level_per_eV_per_atom": 0.27, "mean_states_per_eV_per_atom_in_ranges_from_the_fermi_level": {"−1.5 to 0 eV": 0.3, "−0.3 to 0 eV": 0.23, "0 to 0.3 eV": 0.26, "0 to 1.5 eV": 0.52}, "shares_at_the_fermi_level_percent": {"Mn 3d": 21, "Pt 5d": 14, "Au 5d": 9, "the rest": 56}, "states_at_the_fermi_level_per_eV_per_atom_of_its_element": {"Mn 3d": 0.23, "Pt 5d": 0.15, "Au 5d": 0.092, "Zn 3d": 0.005}}, "structure": {"cell": {"a": 2.87, "c": 7.367}, "sites": [["Mn", "1a", 0, 0, 0], ["Pt", "1b", 0.5, 0.5, 0.2397], ["Au", "1b", 0.5, 0.5, 0.7324], ["Zn", "1a", 0, 0, 0.4741]], "relaxed_in": "r²SCAN", "starting_structure": "a calculated one from the Alexandria database"}, "ground_state": {"method": "r²SCAN", "program": "our DFT code", "energy_above_hull_meV_per_atom": 8, "magnetic_order": "antiferromagnetic"}, "notes_on_the_results": {"notes": ["Within 1.5 eV of the Fermi level the density of states, per eV and atom and averaged over about 0.1 eV, is highest (0.87) at +1.15 eV. Within 1.5 eV of the Fermi level it is lowest (0.21) at −0.25 eV.", "The rest of the states lies in shells that aren't named, such as most elements' outer s, or in no orbital, as between the atoms. At the Fermi level it is so large that the named shells are a poor description. Most metals' empty p shells aren't projected on, so their neighbours' counts and shares take in part of that weight."]}, "run_times": {"this_property": ["Our DFT code, r²SCAN single point with density of states (8 atoms, 9×9×9 k-mesh, 17×17×17 k-mesh for the density of states, spin-polarised): 42 s on 16 vCPUs (AMD EPYC)."]}}